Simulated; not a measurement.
{"formula": "BaMgCr2O8", "space_group": "P-3m1", "property": "phonon spectrum", "method": {"name": "harmonic phonons by finite displacements in r²SCAN", "program": "Our DFT code for the forces and phonopy 4.13 for the interpolation, with our own scripts for the force constants and sums", "known_error": "In our tests of r²SCAN, 11 of 136 crystals with a measured structure had an imaginary mode, and in 7 crystals whose lowest mode was at 20i to 73i cm⁻¹, VASP's lay within 9 cm⁻¹ of it."}, "notes": ["The force constants are from frozen waves at 4 distinct wavevectors, on a superlattice that is at least 10 Å across.", "The LO–TO splitting is from Born charges and ε∞ found by perturbation theory in our DFT code with r²SCAN.", "The optical frequencies at Γ are without the shift of the longitudinal modes.", "The zone's boundary is listed only where a wave doubles the cell.", "The dispersion's lines are in the reciprocal axes of the conventional cell, and run from Γ up to the wave that doubles the primitive cell. A point with * is interpolated, which is least sure for the lowest branches, and can make a real mode imaginary. At ζ = 0 the longitudinal modes have their shift for that direction.", "A negative frequency is an imaginary one.", "The remaining notes are on the crystal's structure and ground state.", "In a chromate or an alkali metal's vanadate, the gap in r²SCAN can be too wide, as four were by 15 to 23% in our tests."], "caution": "Some of these results are doubtful; see the notes after them.", "structure": {"cell": {"a": 5.441, "c": 7.231}, "sites": [["Ba", "1a", 0, 0, 0], ["Mg", "1b", 0, 0, 0.5], ["Cr", "2d", "1/3", "2/3", 0.2488], ["O", "2d", "1/3", "2/3", 0.0237], ["O", "6i", 0.1681, 0.8319, 0.3195]], "relaxed_in": "r²SCAN", "starting_structure": "a calculated one from the Alexandria database"}, "values": {"has_imaginary_modes": true, "most_imaginary_frequency_cm-1": -26, "most_imaginary_at": "L", "highest_frequency_cm-1": 1046, "optical_frequencies_at_gamma_cm-1": [6, 55, 55, 89, 100, 100, 140, 140, 148, 160, 160, 177, 285, 285, 359, 359, 368, 371, 371, 424, 426, 426, 426, 434, 434, 916, 916, 937, 939, 939, 946, 961, 996], "highest_longitudinal_frequency_at_gamma_cm-1": 1030, "frequencies_at_zone_boundary_cm-1": {"L": [-26, 55, 70, 97, 102, 104, 131, 132, 137, 153, 155, 169, 190, 192, 198, 285, 317, 330, 338, 342, 353, 382, 400, 405, 422, 428, 435, 452, 916, 938, 942, 943, 952, 954, 983, 1033], "A": [-8, -8, 16, 74, 74, 88, 103, 107, 110, 110, 112, 112, 162, 162, 192, 292, 292, 360, 360, 370, 370, 374, 414, 414, 421, 443, 443, 473, 913, 913, 942, 942, 946, 954, 997, 1001], "M": [29, 46, 59, 80, 82, 112, 118, 136, 146, 152, 168, 170, 182, 195, 206, 292, 311, 331, 335, 341, 358, 385, 402, 409, 410, 439, 442, 445, 918, 937, 940, 942, 948, 954, 976, 1046]}, "dispersion_cm-1": {"(ζ, 0, 0)": {"ζ = 0": [0, 0, 0, 6, 55, 66, 89, 100, 100, 140, 148, 156, 160, 160, 177, 285, 344, 359, 366, 368, 371, 371, 424, 425, 425, 425, 434, 435, 916, 916, 937, 939, 946, 961, 996, 1030], "ζ = 1/4*": [28, 41, 62, 65, 72, 103, 114, 127, 131, 138, 150, 153, 163, 169, 180, 289, 337, 347, 348, 359, 360, 383, 408, 416, 417, 432, 437, 445, 917, 926, 940, 941, 944, 966, 977, 1040], "ζ = 1/2": [29, 46, 59, 80, 82, 112, 118, 136, 146, 152, 168, 170, 182, 195, 206, 292, 311, 331, 335, 341, 358, 385, 402, 409, 410, 439, 442, 445, 918, 937, 940, 942, 948, 954, 976, 1046]}, "(ζ, ζ, 0)": {"ζ = 0": [0, 0, 0, 6, 55, 66, 89, 100, 100, 140, 148, 156, 160, 160, 177, 285, 344, 359, 366, 368, 371, 371, 424, 425, 425, 425, 434, 435, 916, 916, 937, 939, 946, 961, 996, 1030], "ζ = 1/3*": [29, 49, 49, 102, 124, 124, 137, 137, 159, 159, 159, 168, 183, 183, 187, 303, 303, 324, 350, 350, 351, 361, 400, 400, 433, 433, 436, 445, 935, 935, 939, 939, 952, 952, 967, 1044], "ζ = 1/2": [29, 46, 59, 80, 82, 112, 118, 136, 146, 152, 168, 170, 182, 195, 206, 292, 311, 331, 335, 341, 358, 385, 402, 409, 410, 439, 442, 445, 918, 937, 940, 942, 948, 954, 976, 1046]}, "(0, 0, ζ)": {"ζ = 0": [0, 0, 0, 6, 55, 55, 89, 100, 100, 140, 140, 160, 160, 166, 177, 285, 285, 359, 359, 371, 371, 377, 424, 425, 425, 434, 434, 469, 916, 916, 939, 939, 946, 954, 996, 1002], "ζ = 1/4*": [12, 21, 21, 56, 56, 56, 88, 106, 106, 128, 128, 144, 161, 161, 188, 288, 288, 359, 359, 371, 371, 375, 419, 419, 422, 440, 440, 471, 915, 915, 941, 941, 946, 954, 996, 1001], "ζ = 1/2": [-8, -8, 16, 74, 74, 88, 103, 107, 110, 110, 112, 112, 162, 162, 192, 292, 292, 360, 360, 370, 370, 374, 414, 414, 421, 443, 443, 473, 913, 913, 942, 942, 946, 954, 997, 1001]}}, "density_of_states": {"bin_width_cm-1": 100, "percent_of_modes": [13, 28, 3, 18, 16, 0, 0, 0, 0, 19, 3], "percent_imaginary": 0.3}, "mean_frequency_cm-1": null, "zero_point_energy_meV_per_atom": null, "vibrational_entropy_J_per_K_mol_atoms": null, "isochoric_heat_capacity_J_per_K_mol_atoms": null}, "ground_state": {"method": "r²SCAN", "program": "our DFT code", "energy_above_hull_meV_per_atom": 5, "magnetic_order": "none"}, "notes_on_the_results": {"notes": ["There are imaginary modes at 2 of the 4 wavevectors that were calculated. The lowest calculated mode is 26i cm⁻¹ at L. It has 60% of its kinetic energy on Ba and 35% on O, and moves the atoms mostly perpendicular to c. So the crystal would distort at 0 K, unless zero-point motion prevents it. Heat can make such a structure stable, which harmonic phonons can't show.", "The sums over the modes don't count as values, since they need every mode to be real. With every imaginary mode, which is 0.3% of all, taken as a real one of the same size, the sums over the zone give a mean frequency of 400 cm⁻¹, a zero-point energy of 74.3 meV per atom, and at 298 K an entropy of 22.6 and a heat capacity of 18.1 J/(K·mol of atoms). The lowest gap in the spectrum runs from 206 to 285 cm⁻¹."]}, "run_times": {"this_property": ["Our DFT code, r²SCAN single point (12 atoms, 144 k-points): 9 s on 4 vCPUs (AMD EPYC).", "Our DFT code, r²SCAN single point, 41 runs: from 8 s (12 atoms, 144 k-points) to 25 s (24 atoms, 72 k-points) on 16 vCPUs (AMD EPYC), summing to 10 min.", "Our DFT code, r²SCAN DFPT permittivity and Born charges with their ground state (12 atoms, 100 k-points, further k-points of its own for the field's response): 12 s on 16 vCPUs (AMD EPYC).", "phonopy, phonon spectrum and thermal properties from given force constants (12 atoms): 3 s on 4 vCPUs (AMD EPYC).", "phonopy, phonon density of states from given force constants (12 atoms): 2 s on 4 vCPUs (AMD EPYC).", "phonopy, phonon dispersion from given force constants (12 atoms): 1 s on 4 vCPUs (AMD EPYC).", "Together these used 2.8 vCPU-hours."]}}